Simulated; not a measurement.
{"formula": "Rb2PbO3", "space_group": "Pnma", "property": "point defect", "of": {"defect": "Cr on Pb's site"}, "method": {"name": "r²SCAN supercell at one k-point, searched from several starting structures in PBEsol, corrected for its size, and set against HSE06's band edges", "program": "VASP 6.6.1, with our DFT code for the band edges and the permittivity, and pydefect 0.10.1 for the correction", "known_error": "Twenty-nine levels of Ti to Cu, nearly all in tetrahedral semiconductors, were 0.2 eV from measured ones on average, but both in gaps of over 3.5 eV were 0.8 too high; formation energies were 0.5 eV off for Schottky and Frenkel pairs, nearly all in halides, and a like calculation of neutral oxygen vacancies was 0.8 eV off."}, "notes": ["Charges from +2 to 0 were calculated, in a supercell of 48 atoms whose images lie 9.6 Å apart. There, at one mean-value k-point, away from Γ, VASP relaxed 16 defect structures with PBEsol, and then, with r²SCAN, the best at each charge that the defect held. A relaxation stops, often at its first step in the second functional, once it is predicted to gain under 4 meV more in the first or 8 meV in the second, and that gain is counted. One that runs out of steps may have up to 50 meV left. The size correction (after Kumagai and Oba) uses a static permittivity of 7.5 to 12.8 by axis.", "Only the nearest neighbours are listed, so longer bonds may be left out. In such a compound of Pb, HSE06's gap may be too wide as well as too narrow, and the levels' depths err with it. The edges' error also passes into the formation energies of charged states, and of those with a shallow or localised carrier.", "The remaining notes are on the crystal's structure and ground state.", "The gap in r²SCAN is typically 20 to 30% too narrow, by our tests."], "caution": "Some of these results are doubtful; see the notes after them.", "values": {"host_band_gap_eV": 2.74, "stable_charges": [1, 0], "further_charges_may_be_stable": true, "transition_levels": [{"charges": "+1/0", "above_valence_band_eV": 2.12, "below_conduction_band_eV": 0.62}], "formation_energy_with_fermi_level_at_valence_band_top_eV": {"+1": -0.35, "0": 1.77}, "formation_energy_with_fermi_level_in_mid_gap_eV": 1.02, "growth_for_these_energies": {"favours_the_defect": "most", "chemical_potentials_from_elements_at_0_K_eV": {"Cr": -7.46, "Pb": -1.67}, "in_equilibrium_with": ["solid Rb₄PbO₄ from the Materials Project", "solid Rb₂CrO₄ from the Materials Project", "solid Rb₂Pb₂O₃ from the Materials Project"]}, "unpaired_electrons": {"+1": 1, "0": 0}, "capture_of_a_carrier": {"charge_before": 0, "captures": "hole", "zero_phonon_line_eV": 2.12, "relaxation_energy_eV": 0.53, "mean_phonon_energy_meV": 51, "huang_rhys_factor": 10.4, "classical_barrier_to_nonradiative_capture_eV": 1.18, "emission_peak_if_radiative_eV": 1.59, "emission_width_at_300_K_eV": 0.45}}, "structure": {"cell": {"a": 6.061, "b": 10.911, "c": 7.392}, "sites": [["Rb", "8d", 0.2346, 0.087, 0.1076], ["Pb", "4c", 0.2657, 0.25, 0.6571], ["O", "4c", 0.3376, 0.25, 0.3885], ["O", "8d", 0.0068, 0.1201, 0.7289]], "relaxed_in": "r²SCAN", "starting_structure": "a measured one from the Crystallography Open Database"}, "ground_state": {"method": "r²SCAN", "program": "our DFT code", "energy_above_hull_meV_per_atom": 0, "magnetic_order": "none"}, "notes_on_the_results": {"notes": ["Aligned by the mean electrostatic potential, HSE06's valence-band top lies 0.64 eV below r²SCAN's, and its conduction-band bottom 0.24 eV above r²SCAN's, whose gap is 1.85 eV with the supercell's settings. These values leave out spin–orbit coupling, which hardly changes the ground state's gap. Unless it is said below, a deep level stays put while those edges move, so its depth changes by that edge's shift.", "At a charge of +2, it has 5 O at 1.62 to 1.97 Å, where Pb had 5 O at 2.03 to 2.20 Å. At a charge of +1, with one unpaired electron and 68% of the atoms' spin on one Cr, it has 5 O at 1.63 to 1.85 Å, where Pb had 5 O at 2.03 to 2.20 Å. At a charge of 0, it has 5 O at 1.64 to 1.84 Å, where Pb had 5 O at 2.03 to 2.20 Å.", "At a charge of 0 the defect can capture a hole from the valence-band top, which frees 2.12 eV. The atoms then move, by 1.9 amu^½ Å in mass-weighted distance, and give 0.53 eV to phonons, so the emission peaks at 1.59 eV. Of that relaxation, 0.29 eV is the correction for the cell's size, mostly for the ions' polarisation beyond it. The motion and its forces are only those within the cell. By the forces that set off that motion, the phonons' mean energy is 51 meV, and so the Huang–Rhys factor is 10. That makes the band 0.39 eV wide at half its height in the cold, and 0.45 eV at 300 K. The two states' parabolas cross 1.2 eV up, which is the classical barrier to capture without light. Any error in HSE06's gap passes into these energies. Stiff modes rule the phonons' mean energy, so the Huang–Rhys factor is a lower bound. This isn't the light of a transition within Cr's own d or f shells, which wasn't calculated. The hole is taken from its band's edge, though by this method it first traps itself in this crystal, by 0.69 eV, which would lower the zero-phonon line by as much. In our tests in GaN, this method's emission peaks were 0.15 to 0.9 eV too low.", "Where Cr has a partly filled d or f shell, its levels are less sure, since r²SCAN misplaces such a shell. No run was made at a negative charge, since the search stops where PBEsol shows no level of the defect's own for more electrons, so such a state isn't ruled out.", "At a charge of +2, but for the move of the valence-band top to HSE06's, holes are bound hardly more deeply than in the perfect crystal, if at all, and may lie on the host. So that charge isn't counted. Whether a charge more positive than +1 is stable isn't known, since that turns on an energy that this method can't give.", "These numbers aren't settled, and are only for information. With the Fermi level at the valence-band top, the formation energy came out at −0.74 eV at a charge of +2. Counted from the valence-band top, the runs put the level (+2/+1) at 0.39 eV.", "O₂ is taken as no richer than at 1000 K and 1 bar, and all else is at 0 K. With the Fermi level less than 0.35 eV above the valence-band top its energy is below zero, so it would form until it had pushed the Fermi level back."]}, "run_times": {"this_property": ["Our DFT code, r²SCAN single point (24 atoms, 24 k-points): 15 s on 4 vCPUs (Intel Xeon).", "Our DFT code, HSE06 single point with band energies (24 atoms, 24 k-points, bands at 1 k-point): 97 s on 16 vCPUs (AMD EPYC).", "Our DFT code, r²SCAN single point with band energies (24 atoms, 54 k-points, bands at 4 k-points): 31 s on 4 vCPUs (Intel Xeon).", "Our DFT code, r²SCAN DFPT Γ-point phonons, permittivity and Born charges with their ground state (24 atoms, 36 k-points, further k-points of its own for the field's response): 3.9 min on 16 vCPUs (Intel Xeon).", "pydefect, finite-size charge corrections, 14 runs: 2 to 4 s each on 4 vCPUs, summing to 47 s.", "Its runs, timed or not, include those on the perfect crystal, and any on an element, but not those behind its hull of competing phases."]}}